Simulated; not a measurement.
{"formula": "Tl5SbSe4", "space_group": "C2/m", "property": "Bader charges", "method": {"name": "r²SCAN+rVV10, with Bader's analysis of the density", "program": "our DFT code", "known_error": "In our tests on over 100 crystals, our DFT code's and VASP's mean charges of an element differed by 0.01 e in the median, and by about 0.3 e at most, in perchlorates, where our DFT code's match a calculation with all the electrons."}, "notes": ["Sites are numbered by element in the order of the structure's list, and are given only where an element's atoms differ by 0.05 e or more.", "A Bader charge is not an oxidation state: in a salt it's usually smaller, and in an alloy it also counts how the atoms share the space.", "Our own script averages the atoms' charges, and gives any maximum of the density on a bond between two like atoms of a non-metal or metalloid to those atoms.", "The values leave out spin–orbit coupling.", "The remaining notes are on the crystal's structure and ground state.", "The ground state's two gaps alone don't show whether spin–orbit coupling has inverted the bands.", "With spin–orbit coupling a gap in r²SCAN+rVV10 is usually too narrow, unless the bands are inverted, so it needn't be nearer the real one than the gap without."], "caution": "The crystal's structure or ground state is in some doubt; see the notes after the results.", "values": {"mean_charges_e": {"Tl": 0.45, "Sb": 1.04, "Se": -0.82}, "charges_of_unlike_sites_e": {"Tl1": 0.51, "Tl2": 0.43, "Tl3": 0.44}, "mean_basin_volumes_Å3": {"Tl": 31.1, "Sb": 22.4, "Se": 30.7}}, "structure": {"cell": {"a": 18.423, "b": 4.259, "c": 8.379, "beta": 113.84}, "sites": [["Tl", "2a", 0, 0, 0], ["Tl", "4i", 0.2951, 0, 0.1849], ["Tl", "4i", 0.3484, 0, 0.7226], ["Sb", "2c", 0, 0, 0.5], ["Se", "4i", 0.1607, 0, 0.5335], ["Se", "4i", 0.4635, 0, 0.2439]], "relaxed_in": "r²SCAN+rVV10", "starting_structure": "a calculated one from the Alexandria database"}, "ground_state": {"method": "r²SCAN+rVV10", "program": "our DFT code", "energy_above_hull_meV_per_atom": 34, "magnetic_order": "none"}, "notes_on_the_results": {"notes": ["The remaining notes are on the crystal's structure and ground state.", "In r²SCAN+rVV10, a gap as narrow as this crystal's is often half the real one, or less."]}, "run_times": {"this_property": ["Our DFT code, r²SCAN+rVV10 single point with Bader charges (10 atoms, 135 k-points): 16 s on 16 vCPUs (Intel Xeon)."]}}